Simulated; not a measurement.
{"formula": "Ba2ZnSbN", "space_group": "P2_1/m", "property": "band gap", "method": {"name": "HSE06, without phonons or spin–orbit coupling, but for the values that name the coupling", "program": "dft"}, "notes": ["HSE06's band edges were sought on its k-mesh, at points where the ground state's bands lie at or near their edges, and where its own levels pointed to a narrower gap. So a place that symmetry doesn't fix is usually taken from those bands, and is only rough.", "The change that spin–orbit coupling makes to the gap is from HSE06 made self-consistent with it.", "Coordinates of k are in the reciprocal axes of the conventional cell."], "values": {"band_gap_eV": 0.98, "gap_type": "indirect", "valence_top_at": "Γ", "conduction_bottom_at": "near k = (0.38, 0.48, −0.33)", "least_direct_gap_eV": 1.16, "least_direct_gap_at": "Γ", "band_gap_with_spin_orbit_eV": 0.95, "least_direct_gap_with_spin_orbit_eV": 1.14}, "structure": {"cell": {"a": 7.335, "b": 4.35, "c": 9.362, "beta": 108.84}, "sites": [["Ba", "2e", 0.1893, 0.25, 0.3709], ["Ba", "2e", 0.201, 0.25, 0.9654], ["Zn", "2e", 0.5541, 0.25, 0.7582], ["Sb", "2e", 0.6644, 0.25, 0.3005], ["N", "2e", 0.8281, 0.25, 0.831]], "relaxed_in": "r²SCAN+rVV10", "starting_structure": "a calculated one from the Alexandria database"}, "ground_state": {"method": "r²SCAN+rVV10", "program": "dft", "energy_above_hull_meV_per_atom": 0, "band_gap_eV": 0.61, "band_gap_with_spin_orbit_eV": 0.59, "magnetic_order": "none"}, "notes_on_the_results": {"on_the_method": {"known_error": "In our tests on 27 semiconductors to which it gave under 1 eV, HSE06 missed the measured gap by 0.2 eV on average."}}, "run_times": {"this_property": ["HSE06 single point with band energies, 2 runs (10 atoms): 17 s (12 k-points, bands at 1 k-point) and 25 s (48 k-points, bands at 6 k-points) on 16 vCPUs (AMD EPYC).", "HSE06+SOC single point with band energies (10 atoms, 12 k-points, bands at 1 k-point): 71 s on 16 vCPUs (AMD EPYC).", "Together these used 30 vCPU-minutes."]}}